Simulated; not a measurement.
{"formula": "CuZnCr4S8", "space_group": "F-43m", "property": "lattice thermal conductivity", "of": {"temperature_K": 600}, "method": {"name": "the phonons' Boltzmann equation with three-phonon, four-phonon and isotope scattering but none by electrons or spins, and wave-like tunnelling between branches, on forces from r²SCAN", "program": "The DFT code, phono3py 4.13 and FourPhonon 1.3, with our own scripts for the force constants", "known_error": "In our test on six metals, against the lattice's part in published calculations that have the electrons' scattering, three came within 15% and three were about 2 to 4 times too high, and four carbides and nitrides that we checked for their high values were 4 to 9 times too high."}, "notes": ["The crystal is taken as perfectly ordered, and any mixing of its elements on one kind of site, as in a solid solution, would usually lower the conductivity, and greatly if their masses differ widely.", "The conductivity is a mean over directions, for the perfect lattice as it is at 0 K, whether or not that survives to this temperature.", "The force constants were fitted to the forces in 56 randomly displaced supercells, without the long-range forces of Born charges, which need a gap.", "The forces are those of the ferromagnetic state that was calculated, at 0 K. Heat that the spins carry is left out, and so is their scattering of phonons. That scattering would lower the lattice's part, above all where the spins are disordered.", "In r²SCAN the crystal has no gap, or one of under 0.1 eV. Heat that electrons carry, which is most of a good metal's, is left out, and so is their scattering of phonons. In our test, InAs, InSb and black phosphorus, whose calculated gaps are under 0.1 eV, came within 13% of their measured conductivities. Cu, TiC and θ-TaN came within 15% of the lattice's part in published calculations that have that scattering, but W was 4 times as high. Al was about 2 to 3.5 times as high as published even without it. TiN, HfN, TaC and NbC, which were checked for their high values, were 4 to 9 times as high as published lattice parts.", "The strongest bonds set the cubic forces' share, which says little of a loosely held atom.", "The carriers' medians are weighted by the heat that each mode carries, and that of the free path needn't be the product of the other two. These medians follow whichever modes still carry the heat, so more scattering can raise them.", "Branches are counted from the lowest at each wavevector.", "The phonons' mesh has 729 wavevectors, and a listed mode's share of the heat is that of all its equivalent wavevectors together. The modes nearest Γ also stand for the longer waves that the mesh misses, so their shares, and those of the lowest frequencies, depend on the mesh.", "Tunnelling between branches is in the conductivity, and is left out of the shares of the heat and of the medians.", "An element's sites are numbered in the order in which the structure lists them.", "The heat capacity and the diffusivity too are the vibrations' alone.", "The supercells' electrons are smeared by 0.2 eV, which weakens any anomaly that comes from the Fermi surface.", "Wavevectors q are in the reciprocal axes of the conventional cell.", "The remaining notes are on the crystal's structure and ground state.", "Without a U, r²SCAN can turn an insulating sulfide or selenide with moments into a metal, as r²SCAN did GaV₄S₈ in our tests, though most such metals had no gap in HSE06 either.", "r²SCAN can give a metal moments that are too large, or that the real one lacks, and can choose the wrong order."], "caution": "Some of these results are doubtful; see the notes after them.", "structure": {"cell": {"a": 9.923}, "sites": [["Cu", "4a", 0, 0, 0], ["Zn", "4c", 0.25, 0.25, 0.25], ["Cr", "16e", 0.6265, 0.6265, 0.6265], ["S", "16e", 0.3845, 0.3845, 0.3845], ["S", "16e", 0.8675, 0.8675, 0.8675]], "relaxed_in": "r²SCAN", "starting_structure": "a guess, made by putting other elements into another crystal's structure, and relaxing or resizing it with learned potentials"}, "values": {"conductivity_W_per_m_K": 7.2, "isotopically_pure_conductivity_W_per_m_K": 7.3, "conductivity_in_100_nm_grains_W_per_m_K": 4.1, "frequency_below_which_heat_is_carried_in_100_nm_grains_cm-1": {"50%": 72, "90%": 165}, "percent_of_heat_by_the_lowest_three_branches_in_100_nm_grains": 75, "lattice_thermal_diffusivity_mm2_per_s": 3.1, "isochoric_heat_capacity_MJ_per_m3_K": 2.3, "heat_carriers": {"median_free_path_nm": 75, "median_speed_km_per_s": 3.0, "median_lifetime_ps": 23, "percent_of_heat_capacity_that_carries_half_the_heat": 0.64}, "frequency_below_which_heat_is_carried_cm-1": {"50%": 51, "90%": 137}, "percent_of_heat_by_frequency_cm-1": {"0 to 20": 10, "20 to 40": 32, "40 to 60": 15, "60 to 80": 18, "80 to 100": 8, "100 to 120": 5, "120 to 140": 2, "140 to 160": 3, "160 to 180": 2, "over 180": 4}, "percent_of_heat_by_branch": {"1": 30, "2": 34, "3": 23, "4": 2, "5": 1, "6": 0, "7 to 42": 11}, "modes_that_carry_the_most_heat": [{"branch": 3, "at": "q = (1/9, 1/9, 1/9)", "equivalent_wavevectors": 8, "frequency_cm-1": 40, "speed_km_per_s": 6.1, "lifetime_ps": 45, "percent_of_heat": 8.1}, {"branch": 1, "at": "q = (1/9, 1/9, 1/9)", "equivalent_wavevectors": 8, "frequency_cm-1": 20, "speed_km_per_s": 3.0, "lifetime_ps": 120, "percent_of_heat": 5.2}, {"branch": 2, "at": "q = (1/9, 1/9, 1/9)", "equivalent_wavevectors": 8, "frequency_cm-1": 20, "speed_km_per_s": 3.0, "lifetime_ps": 120, "percent_of_heat": 5.2}, {"branch": 2, "at": "q = (2/9, 0, 0)", "equivalent_wavevectors": 6, "frequency_cm-1": 25, "speed_km_per_s": 3.2, "lifetime_ps": 130, "percent_of_heat": 4.6}, {"branch": 1, "at": "q = (2/9, 0, 0)", "equivalent_wavevectors": 6, "frequency_cm-1": 25, "speed_km_per_s": 3.2, "lifetime_ps": 130, "percent_of_heat": 4.6}, {"branch": 1, "at": "q = (1/3, 1/9, 1/9)", "equivalent_wavevectors": 24, "frequency_cm-1": 39, "speed_km_per_s": 3.0, "lifetime_ps": 45, "percent_of_heat": 4.0}, {"branch": 2, "at": "q = (1/3, 1/9, 1/9)", "equivalent_wavevectors": 24, "frequency_cm-1": 39, "speed_km_per_s": 3.2, "lifetime_ps": 35, "percent_of_heat": 3.6}, {"branch": 2, "at": "q = (2/9, 2/9, 0)", "equivalent_wavevectors": 12, "frequency_cm-1": 35, "speed_km_per_s": 3.2, "lifetime_ps": 58, "percent_of_heat": 3.3}], "heat_capacity_weighted_anharmonic_linewidth_percent_of_frequency": 2.0, "cubic_forces_at_classical_thermal_displacements_percent_of_harmonic": 25, "four_phonon_percent_of_heat_carrying_phonons_scattering": 10, "tunnelling_percent_of_conductivity": 4}, "ground_state": {"method": "r²SCAN", "program": "dft", "energy_above_hull_meV_per_atom": 9, "magnetic_order": "ferromagnetic"}, "notes_on_the_results": {"notes": ["Its phonons live so long that scattering by electrons, which is left out, may well dominate. So the conductivity may be several times too high, and fall too fast with temperature.", "The conductivity would be 11% higher without four-phonon scattering, and unchanged in the relaxation-time approximation.", "Our own correction for the longest sound waves, which phono3py's mesh samples poorly, gives 15% of the conductivity.", "The grains' walls are taken to scatter every phonon. The conductivity in grains includes 0.30 W/(m K) of tunnelling, which was calculated again with the walls' scattering added to the modes' widths.", "Tunnelling isn't calculated again for the mean values without four-phonon scattering and with one isotope of each element, but is held at 0.30 W/(m K).", "By the fitted force constants, the lowest optical mode at Γ is 124 cm⁻¹, with 39% of its kinetic energy on Cu, 25% on Cr, 23% on S (12% on S2 and 11% on S1) and 13% on Zn; and the lowest mode of the waves that double the cell, at L, is 74 cm⁻¹, moving the atoms mostly across the wavevector, with 43% of its kinetic energy on S (22% on S1 and 21% on S2), 39% on Cr and 11% on Zn. A mode can be low because its atoms are heavy, so these shares needn't show which atom is held most loosely.", "A separate calculation of its harmonic spectrum, by frozen waves, found no imaginary mode at its own wavevectors.", "The remaining notes are on the crystal's structure and ground state.", "The ground state's Fermi level lies about 0.2 eV below a gap of about 0.7 eV, with 1 hole between them for every 14 atoms."]}, "run_times": {"this_property": ["Drawing of randomly displaced supercells: 2 s on 4 vCPUs (AMD EPYC).", "r²SCAN single point, 60 runs (spin-polarised): from 28 s (42 atoms, 24 k-points) to 2.9 min (70 atoms, 50 k-points) on 16 vCPUs (AMD EPYC), summing to 56 min.", "phono3py and FourPhonon, phonon Boltzmann transport with three-phonon scattering and randomly sampled four-phonon processes, after a fit of force constants to given forces (14 atoms, 729 three-phonon q-points): 2.7 min on 16 vCPUs (AMD EPYC).", "Together these used 16 vCPU-hours."]}}